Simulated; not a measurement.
{"formula": "CaY4Al5", "space_group": "P4/mmm", "property": "plasma frequency and Fermi velocity", "method": {"name": "r²SCAN", "program": "The DFT code and BoltzTraP2 26.3.1", "known_error": "In our tests on 28 metals, its plasma frequencies missed the measured ones by 13% in the median and were mostly too high, most of all in the magnets Fe and FeSn, at 1.7 and 2.6 times the measured."}, "notes": ["BoltzTraP2 interpolated the bands from 9990 irreducible k-points. The sums over the Fermi surface are at 300 K, without spin–orbit coupling. The plasma frequency is Drude's, unscreened. All electrons are taken to have one mean free path λ, which isn't calculated. Correlations that make electrons heavier are left out."], "values": {"plasma_frequency_eV": 3.42, "rms_fermi_velocity_1e5_m_per_s": 5.15, "resistivity_times_mean_free_path_1e-16_ohm_m2": 24.2, "lowest_plasma_frequency_eV": 2.61, "highest_plasma_frequency_eV": 3.76, "resistivity_times_mean_free_path_along_best_axis_1e-16_ohm_m2": 19.6, "resistivity_times_mean_free_path_along_worst_axis_1e-16_ohm_m2": 46.0}, "structure": {"cell": {"a": 3.615, "c": 18.189}, "sites": [["Ca", "1a", 0, 0, 0], ["Y", "2g", 0, 0, 0.2031], ["Y", "2g", 0, 0, 0.4014], ["Al", "1d", 0.5, 0.5, 0.5], ["Al", "2h", 0.5, 0.5, 0.1049], ["Al", "2h", 0.5, 0.5, 0.3025]], "relaxed_in": "r²SCAN", "starting_structure": "a calculated one from the Alexandria database"}, "ground_state": {"method": "r²SCAN", "program": "dft", "energy_above_hull_meV_per_atom": 73, "magnetic_order": "none"}, "notes_on_the_results": {"notes": ["The plasma frequency is 3.76 eV in the ab plane and 2.61 along c, with a root mean square of 3.42. On their own k-mesh, these sums have 0.40 states per eV and atom at the Fermi level.", "The resistivity times λ is 19.6 × 10⁻¹⁶ Ω m² in the ab plane and 46.0 along c, with a harmonic mean of 24.2."]}, "run_times": {"this_property": ["r²SCAN single point with band energies (10 atoms, 256 k-points, bands at 45 k-points): 15 s on 4 vCPUs (AMD EPYC).", "r²SCAN single point with band energies, 17 runs (10 atoms, 256 k-points): from 7 s (bands at 108 k-points) to 33 s (bands at 1,998 k-points) on 16 vCPUs (AMD EPYC), summing to 5.5 min.", "BoltzTraP2, band interpolation and Boltzmann transport, 5 runs (10 atoms, 9 bands): from 7 s (45 irreducible k-points) to 23 s (1,404 irreducible k-points) on 4 vCPUs (AMD EPYC), summing to 55 s.", "BoltzTraP2, band interpolation and Boltzmann transport, 2 runs (10 atoms, 9 bands): 1.9 min (3,731 irreducible k-points) and 7.6 min (9,990 irreducible k-points) on 32 vCPUs.", "Together these used 6.6 vCPU-hours."]}}